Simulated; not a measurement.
{"formula": "Cu6NbVTe8", "space_group": "P-42m", "property": "point defect", "of": {"defect": "interstitial H"}, "method": {"name": "r²SCAN+rVV10 supercell at one k-point, searched from several starting structures in PBEsol, corrected for its size, and set against HSE06's band edges", "program": "VASP 6.6.1, with our DFT code for the band edges and the permittivity, and pydefect 0.10.1 for the correction", "known_error": "Hydrogen's levels were 0.07 eV from measured ones on average in eight semiconductors; formation energies were 0.5 eV off for Schottky and Frenkel pairs, nearly all in halides, and a like calculation of neutral oxygen vacancies was 0.8 eV off."}, "notes": ["Charges from +1 to −1 were calculated, in a supercell of 64 atoms whose images lie 11.8 Å apart. There, at one mean-value k-point, away from Γ, VASP relaxed 13 defect structures with PBEsol, and then, with r²SCAN+rVV10, the best at each charge that the defect held. A relaxation stops, often at its first step in the second functional, once it is predicted to gain under 4 meV more in the first or 8 meV in the second, and that gain is counted. One that runs out of steps may have up to 50 meV left. The size correction (after Kumagai and Oba) uses a static permittivity of 10.5 to 10.6 by axis.", "H₂ is taken as no richer than at 1000 K and 1 bar, and all else is at 0 K.", "Only its likeliest places were calculated, so a lower one may have been missed. Only the nearest neighbours are listed, so longer bonds may be left out.", "The remaining notes are on the crystal's structure and ground state.", "r²SCAN+rVV10 puts Cu's and Ag's filled d levels too high, so such a compound's gap is typically 0.6 to 1.1 eV too narrow, and can close."], "values": {"host_band_gap_eV": 1.35, "stable_charges": [1, 0, -1], "transition_levels": [{"charges": "+1/0", "above_valence_band_eV": 0.49, "below_conduction_band_eV": 0.86}, {"charges": "0/-1", "above_valence_band_eV": 0.78, "below_conduction_band_eV": 0.57}], "formation_energy_with_fermi_level_at_valence_band_top_eV": {"+1": 1.3, "0": 1.79, "-1": 2.57}, "formation_energy_with_fermi_level_in_mid_gap_eV": 1.79, "growth_for_these_energies": {"favours_the_defect": "most", "chemical_potentials_from_elements_at_0_K_eV": {"H": -0.71}, "in_equilibrium_with": ["H₂ gas at 1000 K and 1 bar"]}, "unpaired_electrons": {"+1": 0, "0": 1, "-1": 0}, "capture_of_a_carrier": {"charge_before": -1, "captures": "hole", "zero_phonon_line_eV": 0.78, "relaxation_energy_eV": 0.16, "mean_phonon_energy_meV": 18, "huang_rhys_factor": 8.7, "classical_barrier_to_nonradiative_capture_eV": 0.62, "emission_peak_if_radiative_eV": 0.62, "emission_width_at_300_K_eV": 0.22}}, "structure": {"cell": {"a": 5.877, "c": 11.739}, "sites": [["Cu", "2e", 0.5, 0, 0], ["Cu", "2f", 0.5, 0, 0.5], ["Cu", "2g", 0, 0, 0.2506], ["Nb", "1a", 0, 0, 0], ["V", "1c", 0, 0, 0.5], ["Te", "4n", 0.252, 0.252, 0.3745], ["Te", "4n", 0.2606, 0.2606, 0.8691]], "relaxed_in": "r²SCAN+rVV10", "starting_structure": "a guess, made by putting other elements into another crystal's structure, and relaxing or resizing it with learned potentials"}, "ground_state": {"method": "r²SCAN+rVV10", "program": "our DFT code", "energy_above_hull_meV_per_atom": 0, "magnetic_order": "none"}, "notes_on_the_results": {"notes": ["Aligned by the mean electrostatic potential, HSE06's valence-band top lies 0.33 eV below r²SCAN+rVV10's, and its conduction-band bottom 0.23 eV above r²SCAN+rVV10's, whose gap is 0.79 eV with the supercell's settings. These values leave out spin–orbit coupling, which narrows the ground state's gap by 0.08 eV. Unless it is said below, a deep level stays put while those edges move, so its depth changes by that edge's shift.", "At a charge of +1, it has 1 Cu at 1.57 Å and 1 Te at 1.82 Å. At a charge of 0, with one unpaired electron and 67% of the atoms' spin on three V, one Cu, three Te and one H, it has 1 Cu at 1.68 Å and 1 Nb at 1.88 Å. At a charge of −1, it has 1 Nb at 1.79 Å.", "At a charge of −1 the defect can capture a hole from the valence-band top, which frees 0.78 eV. The atoms then move, by 3.3 amu^½ Å in mass-weighted distance, and give 0.16 eV to phonons, so the emission peaks at 0.62 eV. By the forces that set off that motion, the phonons' mean energy is 18 meV, and so the Huang–Rhys factor is 8.7. That makes the band 0.12 eV wide at half its height in the cold, and 0.22 eV at 300 K. The two states' parabolas cross 0.62 eV up, which is the classical barrier to capture without light. Any error in HSE06's gap passes into these energies. Stiff modes rule the phonons' mean energy, so the Huang–Rhys factor is a lower bound. In our tests in GaN, this method's emission peaks were 0.15 to 0.9 eV too low."]}, "run_times": {"this_property": ["Our DFT code, r²SCAN single point, 2 runs (16 atoms): 22 s (32 k-points) and 39 s (100 k-points) on 4 vCPUs (AMD EPYC).", "Our DFT code, r²SCAN single point with band energies (16 atoms, 64 k-points, bands at 59 k-points): 23 s on 16 vCPUs (AMD EPYC).", "Our DFT code, r²SCAN single point with band energies, 2 runs (16 atoms): 32 s (64 k-points, bands at 13 k-points) and 33 s (75 k-points, bands at 4 k-points) on 4 vCPUs (AMD EPYC).", "Our DFT code, HSE06 single point with band energies (16 atoms, 75 k-points, bands at 5 k-points): 3.9 min on 32 vCPUs (AMD EPYC).", "Our DFT code, r²SCAN DFPT Γ-point phonons, permittivity and Born charges with their ground state (16 atoms, 64 k-points, further k-points of its own for the field's response): 2.1 min on 16 vCPUs (AMD EPYC).", "pydefect, finite-size charge corrections, 14 runs: 2 s each on 4 vCPUs (Intel Xeon), summing to 28 s.", "Its runs, timed or not, include those on the perfect crystal, and any on an element, but not those behind its hull of competing phases."]}}